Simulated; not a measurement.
{"formula": "Al2BiSb", "space_group": "I-42d", "property": "point defect", "of": {"defect": "Tb on Al's site"}, "method": {"name": "HSE06 supercell at one k-point, with the atoms held where r²SCAN+rVV10 left them after a search in PBEsol, and corrected for its size, with the 4f electrons of Tb held in the core, as many as Tb³⁺ has", "program": "VASP 6.6.1, with our DFT code for the band gap and the permittivities, and pydefect 0.10.1 for the correction", "known_error": "This sort of defect wasn't checked systematically, but donors' levels deeper than 0.1 eV were 0.3 eV from measured ones on average, and anion vacancies' 0.5 eV; any level at which the 4f shell of Tb gains or loses an electron is missing, and so is any charge that needs one."}, "notes": ["Charges from +2 to −4 were calculated, in a supercell of 48 atoms whose images lie 11.7 Å apart. There, at one mean-value k-point, away from Γ, VASP relaxed 28 defect structures with PBEsol, and then, with r²SCAN+rVV10, the best at each charge that the defect held. A relaxation stops, often at its first step in the second functional, once it is predicted to gain under 4 meV more in the first or 8 meV in the second, and that gain is counted. One that runs out of steps may have up to 50 meV left. The size correction (after Kumagai and Oba) uses a static permittivity of 13.4.", "The 4f electrons of Tb are held in the core, so any band edge, level or trapping that they would bring is left out.", "The remaining notes are on the crystal's structure and ground state.", "The ground state's two gaps alone don't show whether spin–orbit coupling has inverted the bands.", "Without spin–orbit coupling, the gap in r²SCAN+rVV10 of a compound of Pb, Bi or Po can be far wider than the real one, as it is in PbTe and Bi₂Te₃.", "With spin–orbit coupling a gap in r²SCAN+rVV10 is usually too narrow, unless the bands are inverted, so it needn't be nearer the real one than the gap without."], "caution": "Some of these results are doubtful; see the notes after them.", "structure": {"cell": {"a": 6.247, "c": 12.489}, "sites": [["Al", "8d", 0.2591, 0.25, 0.125], ["Bi", "4a", 0, 0, 0], ["Sb", "4b", 0, 0, 0.5]], "relaxed_in": "r²SCAN+rVV10", "starting_structure": "a calculated one from the Alexandria database"}, "values": {"host_band_gap_eV": 1.26, "stable_charges": [0], "transition_levels": []}, "ground_state": {"method": "r²SCAN+rVV10", "program": "our DFT code", "energy_above_hull_meV_per_atom": 14, "magnetic_order": "none"}, "notes_on_the_results": {"notes": ["VASP then ran HSE06 on three of the defect's structures and on the perfect cell, with the atoms held. Those are the states that were stable in r²SCAN or might become so, and the hybrid hasn't tested any other charge. The valence-band top is the perfect cell's highest level, moved by r²SCAN's step from its k-point to the true top, and the gap of 1.3 eV is HSE06's by our DFT code. These values leave out spin–orbit coupling, which narrows the ground state's gap by 0.39 eV.", "The defect is neutral at every Fermi level, with no level found in the gap. No positive state was found to be stable in the gap. No negative state was found to be stable in the gap (though the crossing (0/−1) lies only 0.22 eV inside the conduction band).", "Counting from the valence-band top, the study from r²SCAN+rVV10's energies, in the same gap, has no level in the gap.", "At a charge of 0, it has 3 Sb at 2.97 to 3.33 Å, 3 Bi at 3.00 to 3.37 Å and 3 Al at 3.08 to 3.10 Å, where Al had 2 Sb at 2.67 Å and 2 Bi at 2.74 Å (of which 1 Bi is now 4.48 Å away), and lies 2.2 Å off the site.", "At a charge of 0 it has moved so far that it is really an interstitial beside a vacancy. An electron that might trap itself beside it wasn't sought. Only the nearest neighbours are listed, so longer bonds may be left out."]}, "run_times": {"this_property": ["Our DFT code, r²SCAN single point, 2 runs (8 atoms): 5 s (36 k-points) and 8 s (147 k-points) on 4 vCPUs (AMD EPYC).", "Our DFT code, r²SCAN single point with band energies, 2 runs (8 atoms, 36 k-points): 6 s (bands at 14 k-points) and 10 s (bands at 49 k-points) on 4 vCPUs (AMD EPYC).", "Our DFT code, HSE06 single point with band energies (8 atoms, 75 k-points, bands at 3 k-points): 60 s on 16 vCPUs (AMD EPYC).", "Our DFT code, r²SCAN single point with band energies (8 atoms, 75 k-points, bands at 4 k-points): 6 s on 4 vCPUs (AMD EPYC).", "Our DFT code, r²SCAN DFPT Γ-point phonons, permittivity and Born charges with their ground state (8 atoms, 5×5×5 k-mesh, 9×9×9 k-mesh for the density and further k-points of its own for the field's response): 75 s on 16 vCPUs (AMD EPYC).", "pydefect, finite-size charge corrections, 31 runs: 2 to 4 s each on 4 vCPUs (Intel Xeon), summing to 79 s.", "Its runs, timed or not, include those on the perfect crystal, and the semilocal search for the defect's structures."]}}